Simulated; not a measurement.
{"material": "amorphous Si₀.₇Y₀.₃O₁.₈₅ on GaN", "family": "amorphous insulators on GaN and silicon carbide", "design": {"channel": "GaN", "host": "Si", "guest": "Y", "share": 0.3, "nitrogen": 0}, "what": "one cell of amorphous Si₀.₇Y₀.₃O₁.₈₅", "formula": "Y12O74Si28", "method": "Quenched from the melt with the learned potential PET-MAD, which also gave the vibrations, and relaxed with its cell in r²SCAN (our DFT code). The gap with vibrations is from one snapshot, so its difference from the gap at rest is noisy. A gap is at Γ. It passes over one filled level for every 20 anions, and up to as many empty ones that are spread over fewer than ten atoms. The optical permittivity is from r²SCAN in VASP.", "check_against_measurements": {"summary": "Barriers for holes were compared with 18 photoemission values from three groups, mostly of simple oxides on GaN. A change of insulator within one group's values was 0.63 eV off, against 1.03 eV for predicting no change, but among the metal oxides alone it was hardly better than predicting no change. Barriers for electrons failed the same check (1.6 eV off, no better than no change), and oxynitrides, the interface's own dipole and the other properties are unchecked.", "properties": {"barrier for holes": {"bar": "missed, with an error in a change of 0.63 eV, where 0.5 was allowed and predicting no change gives 1.03", "least_change_taken_as_resolved": "0.65 eV"}}, "failed": {"barrier for electrons": "an error in a change of 1.63 eV, against a bar of 0.50 and 1.60 for predicting no change"}}, "caveats": ["The hybrid's gaps of these glasses can miss those of real films by about 2 eV either way. Silica's is 9.9 eV against a measured 8.9 (Afanas'ev and Stesmans, 2000), and MgO's barriers on GaN are 2.3 eV for holes and 0.1 for electrons, against a measured 1.2 and 2.8 (Supardan and colleagues, 2019)."], "caution": "Some of these results are doubtful; see the notes after them.", "quench_ps": 13.8, "partly_crystallised": false, "density_g_cm3": 3.098, "optical_permittivity_zz": 2.611, "gap_ev": {"r2scan": 4.844, "hse06": 5.918, "dielectric_dependent_pbe0": 7.939, "dielectric_dependent_pbe0_with_vibrations": 7.62}, "cations": {"Si": {"anions_around": 4.0, "median_bond_angstrom": 1.627}, "Y": {"anions_around": 6.417, "median_bond_angstrom": 2.329}}, "largest_force_left_ev_angstrom": 0.04, "structure_from_learned_potential": {"lattice_angstrom": [[11.756, 0.0, 0.0], [0.0, 11.756, 0.0], [0.0, 0.0, 11.756]], "sites_fractional": [["O", 0.4021, 0.9333, 0.6649], ["O", 0.8092, 0.7408, 0.8061], ["O", 0.035, 0.6758, 0.1589], ["Si", 0.4749, 0.2188, 0.2806], ["O", 0.8054, 0.1989, 0.4949], ["Y", 0.022, 0.1869, 0.5966], ["Si", 0.7149, 0.2014, 0.6012], ["O", 0.0306, 0.8906, 0.1115], ["Y", 0.8437, 0.9491, 0.4278], ["O", 0.1792, 0.7757, 0.9974], ["O", 0.8432, 0.5127, 0.6479], ["O", 0.0496, 0.0393, 0.6992], ["O", 0.8229, 0.9696, 0.0716], ["O", 0.9516, 0.7444, 0.969], ["O", 0.4401, 0.1576, 0.4001], ["Y", 0.8001, 0.59, 0.4952], ["Si", 0.7204, 0.1584, 0.2602], ["Y", 0.5818, 0.8074, 0.5301], ["O", 0.0163, 0.8226, 0.7723], ["Y", 0.7741, 0.4253, 0.1896], ["O", 0.6861, 0.7081, 0.3778], ["Si", 0.0174, 0.7318, 0.4632], ["Si", 0.7745, 0.0399, 0.806], ["Si", 0.6045, 0.6468, 0.2904], ["O", 0.4178, 0.8855, 0.4493], ["O", 0.6125, 0.2462, 0.2795], ["O", 0.2559, 0.9829, 0.0777], ["O", 0.6512, 0.4469, 0.026], ["Si", 0.6905, 0.8023, 0.8322], ["O", 0.4492, 0.1218, 0.1872], ["O", 0.5459, 0.715, 0.173], ["O", 0.5627, 0.361, 0.8351], ["Si", 0.286, 0.2174, 0.712], ["O", 0.9355, 0.1665, 0.029], ["O", 0.4143, 0.3396, 0.2588], ["O", 0.717, 0.0379, 0.3161], ["Y", 0.3401, 0.6369, 0.8541], ["O", 0.8967, 0.7711, 0.5137], ["Si", 0.8675, 0.2982, 0.4083], ["O", 0.215, 0.5764, 0.7189], ["O", 0.9963, 0.2907, 0.4416], ["Si", 0.3298, 0.8824, 0.556], ["O", 0.5948, 0.7573, 0.7408], ["O", 0.31, 0.8908, 0.8639], ["O", 0.9162, 0.3815, 0.0968], ["Y", 0.4753, 0.4415, 0.1104], ["Si", 0.4039, 0.6862, 0.2319], ["Si", 0.8148, 0.1032, 0.032], ["Si", 0.5343, 0.7954, 0.0426], ["O", 0.8285, 0.244, 0.2825], ["O", 0.2842, 0.5481, 0.4991], ["O", 0.475, 0.6657, 0.3551], ["Y", 0.3684, 0.964, 0.2566], ["O", 0.8101, 0.4238, 0.3964], ["Si", 0.0097, 0.2989, 0.0432], ["Si", 0.2186, 0.9104, 0.9668], ["O", 0.7167, 0.1564, 0.1181], ["O", 0.2962, 0.7535, 0.5959], ["O", 0.0818, 0.8361, 0.3989], ["O", 0.345, 0.3052, 0.8001], ["O", 0.219, 0.9582, 0.529], ["O", 0.168, 0.2753, 0.6764], ["O", 0.3264, 0.7921, 0.2239], ["O", 0.449, 0.5924, 0.7217], ["Si", 0.0535, 0.7641, 0.0554], ["Si", 0.125, 0.9666, 0.4276], ["O", 0.6473, 0.5623, 0.8217], ["O", 0.7167, 0.3294, 0.6479], ["O", 0.9941, 0.5952, 0.8109], ["O", 0.6907, 0.9346, 0.7968], ["O", 0.6008, 0.5136, 0.2596], ["Y", 0.4112, 0.4793, 0.3972], ["O", 0.8701, 0.812, 0.2435], ["Si", 0.9078, 0.9234, 0.17], ["O", 0.0625, 0.3441, 0.9262], ["Y", 0.1035, 0.0791, 0.1574], ["O", 0.0156, 0.0361, 0.4696], ["O", 0.1074, 0.9738, 0.9129], ["Y", 0.0777, 0.4355, 0.7745], ["O", 0.0974, 0.662, 0.5481], ["O", 0.7307, 0.1118, 0.9194], ["O", 0.4773, 0.0418, 0.8569], ["O", 0.1072, 0.2518, 0.1279], ["O", 0.8164, 0.6007, 0.2042], ["Si", 0.4727, 0.2224, 0.5218], ["O", 0.3914, 0.4733, 0.9399], ["O", 0.4887, 0.354, 0.4966], ["Si", 0.4359, 0.3503, 0.8893], ["O", 0.8968, 0.998, 0.8485], ["Si", 0.0229, 0.9588, 0.8013], ["O", 0.1933, 0.0158, 0.3158], ["O", 0.7048, 0.9211, 0.5315], ["O", 0.3635, 0.5614, 0.2018], ["O", 0.4364, 0.7208, 0.9875], ["O", 0.6488, 0.7903, 0.9645], ["Si", 0.9209, 0.6771, 0.2386], ["Si", 0.823, 0.3945, 0.7104], ["Si", 0.5811, 0.6179, 0.7139], ["Si", 0.664, 0.4414, 0.8878], ["O", 0.2777, 0.0928, 0.7712], ["Si", 0.227, 0.6301, 0.5912], ["O", 0.3677, 0.1958, 0.6038], ["O", 0.9401, 0.3228, 0.7017], ["O", 0.9441, 0.0246, 0.2516], ["O", 0.7873, 0.3972, 0.8458], ["O", 0.6298, 0.6175, 0.5843], ["O", 0.7753, 0.117, 0.6937], ["Y", 0.5355, 0.0984, 0.0156], ["Si", 0.3719, 0.993, 0.7878], ["O", 0.4563, 0.275, 0.0045], ["O", 0.5882, 0.1626, 0.5701], ["Si", 0.9444, 0.7178, 0.8318], ["O", 0.9681, 0.6412, 0.365], ["O", 0.5098, 0.9208, 0.0915]]}, "structure_after_r2scan": {"lattice_angstrom": [[11.953, 0.11, 0.053], [0.11, 11.623, 0.225], [0.053, 0.225, 11.725]], "sites_fractional": [["O", 0.4004, 0.931, 0.6625], ["O", 0.8112, 0.7409, 0.82], ["O", 0.0448, 0.6754, 0.1699], ["Si", 0.4791, 0.2124, 0.28], ["O", 0.8033, 0.1935, 0.49], ["Y", 0.0336, 0.1915, 0.5925], ["Si", 0.7171, 0.2013, 0.5994], ["O", 0.0288, 0.8914, 0.1082], ["Y", 0.8462, 0.9637, 0.4349], ["O", 0.1811, 0.7741, 0.0012], ["O", 0.848, 0.513, 0.6455], ["O", 0.0508, 0.0385, 0.6958], ["O", 0.8235, 0.9743, 0.0748], ["O", 0.9591, 0.7354, 0.9763], ["O", 0.4483, 0.1554, 0.4047], ["Y", 0.7966, 0.5918, 0.4917], ["Si", 0.7219, 0.1636, 0.2562], ["Y", 0.5836, 0.8157, 0.5321], ["O", 0.0153, 0.8216, 0.777], ["Y", 0.774, 0.4314, 0.1837], ["O", 0.6697, 0.7044, 0.3762], ["Si", 0.0147, 0.7356, 0.47], ["Si", 0.7786, 0.0408, 0.8105], ["Si", 0.5901, 0.6396, 0.2948], ["O", 0.4176, 0.8833, 0.4466], ["O", 0.6119, 0.2476, 0.276], ["O", 0.2544, 0.9826, 0.0732], ["O", 0.6517, 0.4367, 0.0231], ["Si", 0.6922, 0.801, 0.8425], ["O", 0.4595, 0.1133, 0.1899], ["O", 0.5325, 0.7159, 0.1784], ["O", 0.5638, 0.3591, 0.8312], ["Si", 0.2906, 0.2207, 0.7112], ["O", 0.9367, 0.1697, 0.0256], ["O", 0.4105, 0.3309, 0.2535], ["O", 0.7225, 0.0395, 0.312], ["Y", 0.3389, 0.6401, 0.8544], ["O", 0.8934, 0.7785, 0.5121], ["Si", 0.8624, 0.3, 0.4065], ["O", 0.2168, 0.5764, 0.7251], ["O", 0.9895, 0.2962, 0.4389], ["Si", 0.3298, 0.8827, 0.5536], ["O", 0.6011, 0.7643, 0.7478], ["O", 0.3111, 0.8868, 0.8637], ["O", 0.9125, 0.3869, 0.086], ["Y", 0.4775, 0.4377, 0.1081], ["Si", 0.3949, 0.6794, 0.2296], ["Si", 0.8167, 0.1101, 0.0313], ["Si", 0.5283, 0.79, 0.044], ["O", 0.8263, 0.2496, 0.2802], ["O", 0.2683, 0.5469, 0.5028], ["O", 0.4607, 0.6458, 0.355], ["Y", 0.3639, 0.9586, 0.2494], ["O", 0.8016, 0.4253, 0.3977], ["Si", 0.0066, 0.3027, 0.0386], ["Si", 0.2192, 0.9091, 0.9655], ["O", 0.7206, 0.1665, 0.1146], ["O", 0.2913, 0.754, 0.5952], ["O", 0.0835, 0.8379, 0.4037], ["O", 0.349, 0.3053, 0.7985], ["O", 0.2216, 0.963, 0.525], ["O", 0.1744, 0.2802, 0.6717], ["O", 0.3164, 0.7865, 0.2271], ["O", 0.4535, 0.6073, 0.7249], ["Si", 0.0575, 0.7625, 0.0606], ["Si", 0.1266, 0.969, 0.4256], ["O", 0.6495, 0.5612, 0.824], ["O", 0.7243, 0.3304, 0.6408], ["O", 0.9908, 0.5927, 0.8121], ["O", 0.6944, 0.9372, 0.8139], ["O", 0.6024, 0.5129, 0.2475], ["Y", 0.3784, 0.4678, 0.3904], ["O", 0.8756, 0.8099, 0.2467], ["Si", 0.9095, 0.9243, 0.172], ["O", 0.0635, 0.3445, 0.9206], ["Y", 0.1022, 0.0791, 0.1518], ["O", 0.021, 0.0438, 0.4667], ["O", 0.1096, 0.9731, 0.909], ["Y", 0.0764, 0.4385, 0.7677], ["O", 0.091, 0.6674, 0.5625], ["O", 0.7357, 0.1191, 0.9178], ["O", 0.4765, 0.0376, 0.8534], ["O", 0.1011, 0.2552, 0.127], ["O", 0.8311, 0.5973, 0.2131], ["Si", 0.4762, 0.2257, 0.5208], ["O", 0.3954, 0.4721, 0.9364], ["O", 0.4837, 0.3594, 0.4883], ["Si", 0.4383, 0.3488, 0.8862], ["O", 0.9005, 0.9991, 0.8506], ["Si", 0.0237, 0.9584, 0.8017], ["O", 0.193, 0.0162, 0.31], ["O", 0.7047, 0.9276, 0.5327], ["O", 0.3583, 0.5551, 0.1955], ["O", 0.4349, 0.7144, 0.9903], ["O", 0.6458, 0.7809, 0.9736], ["Si", 0.93, 0.6755, 0.2467], ["Si", 0.8268, 0.3907, 0.7069], ["Si", 0.5845, 0.6259, 0.719], ["Si", 0.6648, 0.4341, 0.8849], ["O", 0.279, 0.0928, 0.7704], ["Si", 0.2211, 0.633, 0.5956], ["O", 0.3726, 0.1986, 0.6041], ["O", 0.9435, 0.3182, 0.7], ["O", 0.9469, 0.0246, 0.2508], ["O", 0.7853, 0.3873, 0.841], ["O", 0.6361, 0.6275, 0.591], ["O", 0.776, 0.1132, 0.6923], ["Y", 0.5379, 0.094, 0.0107], ["Si", 0.3731, 0.9906, 0.7857], ["O", 0.4583, 0.2695, 0.0025], ["O", 0.5906, 0.1693, 0.574], ["Si", 0.945, 0.7161, 0.8394], ["O", 0.9729, 0.6406, 0.3764], ["O", 0.501, 0.9174, 0.0864]]}, "notes_on_the_results": {"known_limit": "Against 12 measured cases on GaN and SiC, ten of this method's conduction edges were within about 0.8 eV, as often high as low. MgO's was about 3 eV too low, and that of an oxide of Al and Ti 1.5 eV too high. So a change in the barrier for electrons between insulators was no better than predicting none. "}, "run_times": ["r²SCAN and HSE06 on the channel's crystal in our DFT code (4 atoms): 11 s on 16 vCPUs (Intel Xeon).", "melt, quench and vibrations of the glass with PET-MAD, 6 runs (114 atoms): 1,018 to 1,078 s each on 4 vCPUs (Intel Xeon).", "r²SCAN relaxation of the glass in our DFT code, 6 runs (114 atoms): 362 to 572 s each on 16 vCPUs (AMD EPYC, Intel Xeon).", "levels of the glass in our DFT code, once with HSE06 and twice with dielectric-dependent PBE0, 6 runs (114 atoms): 192 to 746 s each on 16 vCPUs (AMD EPYC, Intel Xeon).", "melt and quench of the insulator on the channel with PET-MAD, 10 runs (291 atoms): 843 to 1,923 s each on 16 vCPUs (AMD EPYC, Intel Xeon).", "r²SCAN relaxation of the stack in our DFT code, 10 runs (381 atoms): 262 to 551 s each on 16 vCPUs (AMD EPYC, Intel Xeon)."]}